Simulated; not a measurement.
{"formula": "Li2CaGeO4", "space_group": "I-42m", "property": "point defect", "of": {"defect": "O vacancy"}, "method": {"name": "r²SCAN supercell at one k-point, searched from several starting structures in PBEsol, corrected for its size, and set against HSE06's band edges", "program": "VASP 6.6.1, with our DFT code for the band edges and the permittivity, and pydefect 0.10.1 for the correction", "known_error": "Seven anion vacancies' levels were 0.6 eV from measured ones on average; formation energies were 0.5 eV off for Schottky and Frenkel pairs, nearly all in halides, and a like calculation of neutral oxygen vacancies was 0.8 eV off."}, "notes": ["Charges from +2 to 0 were calculated, in a supercell of 64 atoms whose images lie 9.8 Å apart. There, at one mean-value k-point, away from Γ, VASP relaxed seven defect structures with PBEsol, and then, with r²SCAN, the best at each charge that the defect held. A relaxation stops, often at its first step in the second functional, once it is predicted to gain under 4 meV more in the first or 8 meV in the second, and that gain is counted. One that runs out of steps may have up to 50 meV left. The size correction (after Kumagai and Oba) uses a static permittivity of 8.2 to 12.1 by axis.", "The remaining notes are on the crystal's structure and ground state.", "The gap in r²SCAN is typically 20 to 30% too narrow, by our tests."], "caution": "Some of these results are doubtful; see the notes after them.", "values": {"host_band_gap_eV": 6.17, "stable_charges": [2, 1, 0], "further_charges_may_be_stable": true, "transition_levels": [{"charges": "+2/+1", "above_valence_band_eV": 2.14, "below_conduction_band_eV": 4.03}, {"charges": "+1/0", "above_valence_band_eV": 2.5, "below_conduction_band_eV": 3.68}], "formation_energy_with_fermi_level_at_valence_band_top_eV": {"+2": -3.59, "+1": -1.44, "0": 1.05}, "formation_energy_with_fermi_level_in_mid_gap_eV": 1.05, "growth_for_these_energies": {"favours_the_defect": "most", "chemical_potentials_from_elements_at_0_K_eV": {"O": -3.5}, "in_equilibrium_with": ["elemental Ge", "solid Li₄GeO₄ from the Materials Project", "solid CaO from the Materials Project"]}, "opposite_growth": {"chemical_potentials_from_elements_at_0_K_eV": {"O": -1.1}, "in_equilibrium_with": ["O₂ gas at 1000 K and 1 bar"], "adds_to_formation_energy_eV": 2.4}, "unpaired_electrons": {"+2": 0, "+1": 1, "0": 0}, "capture_of_a_carrier": {"charge_before": 1, "captures": "electron", "zero_phonon_line_eV": 3.68, "relaxation_energy_eV": 1.33, "mean_phonon_energy_meV": 59, "huang_rhys_factor": 22.5, "classical_barrier_to_nonradiative_capture_eV": 1.03, "emission_peak_if_radiative_eV": 2.35, "emission_width_at_300_K_eV": 0.73}}, "structure": {"cell": {"a": 5.124, "c": 6.583}, "sites": [["Li", "4d", 0, 0.5, 0.25], ["Ca", "2a", 0, 0, 0], ["Ge", "2b", 0, 0, 0.5], ["O", "8i", 0.2019, 0.2019, 0.3508]], "relaxed_in": "r²SCAN", "starting_structure": "a measured one from the Crystallography Open Database"}, "ground_state": {"method": "r²SCAN", "program": "our DFT code", "energy_above_hull_meV_per_atom": 0, "magnetic_order": "none"}, "notes_on_the_results": {"notes": ["Aligned by the mean electrostatic potential, HSE06's valence-band top lies 0.83 eV below r²SCAN's, and its conduction-band bottom 0.25 eV above r²SCAN's, whose gap is 5.09 eV with the supercell's settings. Unless it is said below, a deep level stays put while those edges move, so its depth changes by that edge's shift.", "At a charge of +2, its nearest Ge (at first 1.76 Å away) moves about 0.9 Å outwards, and its 2 nearest Li (at first 1.96 Å away) move about 0.25 Å outwards. At a charge of +1, with one unpaired electron and 72% of the atoms' spin on one Ge and two O, its nearest Ge (at first 1.76 Å away) moves about 0.05 Å inwards, and its 2 nearest Li (at first 1.96 Å away) move about 0.2 Å outwards. At a charge of 0, its nearest Ge (at first 1.76 Å away) moves about 0.3 Å inwards, and its 2 nearest Li (at first 1.96 Å away) move about 0.1 Å outwards.", "At a charge of +1 the defect can capture an electron from the conduction-band bottom, which frees 3.68 eV. The atoms then move, by 2.8 amu^½ Å in mass-weighted distance, and give 1.33 eV to phonons, so the emission peaks at 2.35 eV. Of that relaxation, 0.46 eV is the correction for the cell's size, mostly for the ions' polarisation beyond it. The motion and its forces are only those within the cell. By the forces that set off that motion, the phonons' mean energy is 59 meV, and so the Huang–Rhys factor is 22. That makes the band 0.66 eV wide at half its height in the cold, and 0.73 eV at 300 K. The two states' parabolas cross 1.0 eV up, which is the classical barrier to capture without light. Any error in HSE06's gap passes into these energies. Stiff modes rule the phonons' mean energy, so the Huang–Rhys factor is a lower bound. In our tests in GaN, this method's emission peaks were 0.15 to 0.9 eV too low.", "No run was made at a negative charge, since the search stops where PBEsol shows no level of the defect's own for more electrons, so such a state isn't ruled out.", "O₂ is taken as no richer than at 1000 K and 1 bar, and all else is at 0 K. With the Fermi level less than 1.79 eV above the valence-band top its energy is below zero, so it would form until it had pushed the Fermi level back.", "HSE06 often makes so wide a gap too narrow, by a few tenths of an eV or, in the widest, by over 2 eV, so levels may lie further from one edge or both than is given, and one just inside the true gap may be missed. The edges' error also passes into the formation energies of charged states, and of those with a shallow or localised carrier."]}, "run_times": {"this_property": ["Our DFT code, r²SCAN single point (8 atoms, 5×5×5 k-mesh): 5 s on 4 vCPUs (AMD EPYC).", "Our DFT code, HSE06 single point with band energies (8 atoms, 75 k-points, bands at 3 k-points): 18 s on 16 vCPUs (AMD EPYC).", "Our DFT code, r²SCAN single point with band energies (8 atoms, 6×6×6 k-mesh, bands at 4 k-points): 7 s on 4 vCPUs (AMD EPYC).", "Our DFT code, r²SCAN DFPT Γ-point phonons, permittivity and Born charges with their ground state (8 atoms, 5×5×5 k-mesh, further k-points of its own for the field's response): 22 s on 4 vCPUs (AMD EPYC).", "pydefect, finite-size charge corrections, 7 runs: 2 to 3 s each on 4 vCPUs, summing to 17 s.", "Its runs, timed or not, include those on the perfect crystal, and any on an element, but not those behind its hull of competing phases."]}}